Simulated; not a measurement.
{"formula": "Y3In", "space_group": "I4/mmm", "property": "orbital make-up of the electronic states", "method": {"name": "r²SCAN, with Löwdin's projections of the states", "program": "our DFT code", "known_error": "In our tests on 61 crystals, our DFT code and VASP agreed within 0.05 eV on a centre and 1 point on a share nine times in ten, but another choice of orbitals often changes a share by 10 to 60% of itself, and typically moves a centre by 0.1 eV, or by 0.3 for an early metal's d and 0.7 for a metal's p."}, "notes": ["Our DFT code projects the states on free atoms' orbitals, made orthogonal by Löwdin's method, and our own script averages over energy, so counts and shares are approximate.", "A shell's centre is the mean energy of the middle 80% of its filled states, over all its element's atoms, and its marks are the means around their 10% and 90% points. Its count includes its share of the bonds, so a formally empty shell has one too.", "Energies are from the Fermi level, and states are counted down to −17 eV. A shell may have gaps between its marks, so its centre is a mean and needn't be a level. Weight in a distant band can pull a mark far out, and the centre too.", "Densities of states are of both spins, and are converged to about 5%, except beside narrow peaks and in dips. Those at the Fermi level are averaged over about 0.1 eV, so beside a steep edge they take in its tail.", "The rest of the states lies in shells that aren't named, such as most elements' outer s, or in no orbital, as between the atoms. Most metals' empty p shells aren't projected on, so their neighbours' counts and shares take in part of that weight.", "The d shell of Y is wide enough to take in part of the neighbours' states, so its weight in the filled states and at the Fermi level can be too high.", "These states are calculated without spin–orbit coupling, which would split In 5p.", "The remaining notes are on the crystal's structure and ground state.", "r²SCAN can give a metal moments that are too large, or that the real one lacks, and can choose the wrong order."], "caution": "The crystal's structure or ground state is in some doubt; see the notes after the results.", "structure": {"cell": {"a": 4.828, "c": 19.896}, "sites": [["Y", "4c", 0, 0.5, 0], ["Y", "4d", 0, 0.5, 0.25], ["Y", "4e", 0, 0, 0.1216], ["In", "4e", 0, 0, 0.3756]], "relaxed_in": "r²SCAN", "starting_structure": "a calculated one from the Alexandria database"}, "values": {"filled_shells": {"Y 4d": {"electrons_per_atom": 2.1, "centre_eV": -1.07, "lower_mark_eV": -3.4, "upper_mark_eV": -0.2}, "In 5s": {"electrons_per_atom": 1.2, "centre_eV": -5.59, "lower_mark_eV": -6.2, "upper_mark_eV": -4.2}, "In 5p": {"electrons_per_atom": 2.5, "centre_eV": -1.64, "lower_mark_eV": -3.0, "upper_mark_eV": -0.6}}, "states_at_the_fermi_level_per_eV_per_atom": 0.7, "mean_states_per_eV_per_atom_in_ranges_from_the_fermi_level": {"−1.5 to 0 eV": 1.04, "−0.3 to 0 eV": 1.09, "0 to 0.3 eV": 0.71, "0 to 1.5 eV": 1.03}, "shares_at_the_fermi_level_percent": {"Y 4d": 87, "In 5p": 5, "the rest": 8}, "states_at_the_fermi_level_per_eV_per_atom_of_its_element": {"Y 4d": 0.82, "In 5s": 0.006, "In 5p": 0.14}}, "ground_state": {"method": "r²SCAN", "program": "our DFT code", "energy_above_hull_meV_per_atom": 62, "magnetic_order": "antiferromagnetic"}, "notes_on_the_results": {"notes": ["Within 1.5 eV of the Fermi level the density of states, per eV and atom and averaged over about 0.1 eV, is highest (1.54) at +1.35 eV. Within 1.5 eV of the Fermi level it is lowest (0.58) at +1.05 eV.", "The remaining notes are on the crystal's structure and ground state.", "Another structure of this formula, one from the Materials Project in space group P6_3/mmc, lies 42 meV per atom below the crystal.", "In its magnetic order, a distortion shifts atoms by up to 0.01 Å, which is averaged out in the structure that is given."]}, "run_times": {"this_property": ["Our DFT code, r²SCAN single point with density of states (8 atoms, 8×8×8 k-mesh, 14×14×14 k-mesh for the density of states, spin-polarised): 2.9 min on 16 vCPUs (Intel Xeon)."]}}